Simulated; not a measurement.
{"formula": "InGa5", "space_group": "P4/mmm", "property": "Bader charges", "method": {"name": "r²SCAN, with Bader's analysis of the density", "program": "our DFT code", "known_error": "In our tests on over 100 crystals, our DFT code's and VASP's mean charges of an element differed by 0.01 e in the median, and by about 0.3 e at most, in perchlorates, where our DFT code's match a calculation with all the electrons."}, "notes": ["Sites are numbered by element in the order of the structure's list, and are given only where an element's atoms differ by 0.05 e or more.", "A Bader charge is not an oxidation state: in a salt it's usually smaller, and in an alloy it also counts how the atoms share the space.", "Our own script averages the atoms' charges, and gives any maximum of the density on a bond between two like atoms of a non-metal or metalloid to those atoms.", "Electrons between the atoms, as in an electride, count as an atom's unless the density has a maximum there."], "values": {"mean_charges_e": {"In": 0.12, "Ga": -0.02}, "charges_of_unlike_sites_e": {"Ga1": 0.0, "Ga2": -0.01, "Ga3": -0.06}, "mean_basin_volumes_Å3": {"In": 22.6, "Ga": 18.6}}, "structure": {"cell": {"a": 3.076, "c": 12.223}, "sites": [["In", "1a", 0, 0, 0], ["Ga", "1d", 0.5, 0.5, 0.5], ["Ga", "2g", 0, 0, 0.3424], ["Ga", "2h", 0.5, 0.5, 0.1881]], "relaxed_in": "r²SCAN", "starting_structure": "a calculated one from the Alexandria database"}, "ground_state": {"method": "r²SCAN", "program": "our DFT code", "energy_above_hull_meV_per_atom": 135, "magnetic_order": "none"}, "run_times": {"this_property": ["Our DFT code, r²SCAN single point with Bader charges (6 atoms, 726 k-points): 11 s on 4 vCPUs (AMD EPYC)."]}}